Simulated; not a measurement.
{"material": "amorphous Hf₈₈Ba₁₂ oxynitride with 41% N", "nominal_atomic_percent": {"Ba": 4.69, "Hf": 34.37, "N": 24.99, "O": 35.95}, "how_its_cells_were_made": "The learned potential PET-MAD-S 1.6 cooled 6 melts of about 100 atoms (starting temperature 4300 to 4500 K) at 95 to 99 K/ps, with its pressure corrected to DFT's, to 45% of their starting temperature, and then to 300 K in a few ps. VASP, in r²SCAN+rVV10 without spin, then relaxed each glass's atoms and volume at 0 K. Springs kept the hot anions from pairing. So fast a quench leaves more disorder than a real glass has, and the composition may really crystallise or unmix.", "cell": "Number 4 of 6. One cell's values scatter about the glass's.", "atoms_in_the_cell": {"Ba": 5, "Hf": 35, "N": 26, "O": 36}, "structure": {"method": "A learned potential's quench, last relaxed in r²SCAN+rVV10 by our DFT code.", "cubic_cell_side_angstrom": 11.227, "positions_angstrom": {"Ba": [[7.34, 4.96, 2.3], [1.97, 9.63, 8.32], [3.59, 5.83, 8.54], [6.85, 1.55, 4.02], [8.51, 3.53, 7.62]], "Hf": [[0.61, 3.55, 6.09], [6.94, 6.27, 10.38], [1.29, 8.33, 1.68], [1.02, 1.82, 2.74], [7.16, 9.01, 4.07], [2.28, 6.12, 5.27], [0.99, 11.07, 0.15], [3.52, 5.01, 0.94], [7.75, 7.01, 7.43], [10.59, 0.73, 5.66], [1.22, 9.5, 4.63], [10.03, 10.53, 2.62], [3.76, 3.46, 3.56], [9.43, 6.07, 5.09], [9.69, 2.33, 0.65], [3.88, 7.89, 3.06], [0.79, 3.93, 9.92], [0.36, 4.89, 2.44], [11.18, 6.72, 7.69], [4.03, 11.05, 2.49], [9.51, 7.61, 2.09], [4.66, 9.25, 5.98], [6.14, 2.51, 0.57], [9.74, 9.43, 10.31], [10.08, 6.21, 10.47], [11.03, 1.25, 8.69], [3.0, 2.03, 11.07], [4.07, 8.17, 0.01], [5.55, 5.85, 4.99], [6.57, 10.22, 0.65], [7.98, 0.37, 9.09], [4.86, 0.97, 8.7], [2.77, 1.08, 5.72], [8.94, 9.72, 6.64], [6.0, 9.14, 8.88]], "N": [[10.71, 9.31, 0.93], [10.77, 0.73, 1.4], [2.99, 7.02, 1.43], [8.49, 6.89, 0.49], [0.97, 1.89, 10.46], [5.69, 0.64, 1.49], [10.56, 5.21, 6.52], [8.14, 9.38, 8.56], [2.52, 9.57, 2.83], [2.48, 0.9, 1.5], [0.93, 1.27, 6.83], [8.6, 5.96, 9.03], [6.08, 10.88, 9.92], [6.89, 8.78, 6.14], [2.84, 10.19, 5.71], [0.74, 5.85, 9.36], [2.09, 3.86, 1.96], [1.96, 2.61, 4.5], [11.15, 10.67, 9.65], [0.34, 0.12, 3.91], [4.9, 9.18, 1.6], [3.75, 5.56, 3.9], [7.97, 2.45, 1.59], [9.34, 0.47, 7.39], [4.82, 3.57, 1.69], [7.57, 5.66, 5.86]], "O": [[4.81, 6.18, 10.96], [10.09, 2.63, 5.35], [3.96, 1.75, 7.08], [2.28, 4.62, 6.63], [4.89, 10.35, 7.6], [1.54, 7.43, 6.75], [4.21, 1.27, 4.01], [5.93, 7.23, 3.6], [6.73, 1.64, 8.18], [4.01, 8.39, 9.23], [10.51, 7.91, 9.32], [10.92, 8.72, 3.29], [4.86, 2.37, 10.19], [6.88, 4.39, 11.0], [1.86, 7.58, 3.96], [2.15, 9.24, 0.04], [4.24, 7.19, 5.98], [9.68, 5.66, 3.08], [10.43, 4.26, 11.16], [6.09, 6.91, 8.51], [2.79, 4.11, 10.47], [8.62, 10.59, 4.6], [0.03, 6.62, 1.28], [10.7, 3.14, 2.35], [8.57, 7.64, 3.94], [11.2, 3.29, 8.21], [3.12, 0.46, 9.82], [6.27, 8.34, 10.76], [10.95, 9.82, 6.1], [8.42, 10.81, 11.03], [5.65, 3.87, 4.49], [5.22, 9.83, 4.15], [0.75, 5.09, 4.37], [8.1, 9.53, 2.19], [9.27, 1.86, 9.82], [9.54, 7.65, 6.55]]}}, "density": {"method": "The volume that VASP's r²SCAN+rVV10 gave after the learned potential's quench.", "known_error": "It was 4% from the measured density (root mean square) in 45 oxide glasses and dense films.", "g_per_cm3": 9.24}, "thermal_conductivity": {"method": "Calculated by the harmonic theory of Allen and Feldman, in r²SCAN+rVV10 without spin, by our plane-wave PAW DFT code. That relaxed the cell's atoms again at its volume, to 0.003 eV/Å, and found its force constants by perturbation theory, at 500 eV and Γ. They were interpolated to 4×4×4 wavevectors, with the long-ranged forces of the Born charges. A mode's diffusivity sums its couplings to the others by the heat flux, and we gave that sum's delta function a Gaussian's standard deviation of 1.1 meV, which is four spacings of the lower half of the modes. The modes have Bose–Einstein statistics, and the structure is frozen at every temperature. Anharmonicity, the long free paths of sound waves, any electrons' heat and a film's interfaces are left out.", "known_error": "It usually reads low, and it failed its check on films. For about 55 bulk oxide glasses at room temperature, it gave a median 0.8 of the measured value, and 0.65 to 1.1 for eight in ten. About a quarter of those were measured as diffusivities, which we multiplied by our own heat capacities. For 19 oxide and nitride films the median was 0.8 too, but that range was 0.5 to 1.6, and it predicted the changes between one laboratory's films no better than assuming none. In–Zn and In–Ga–Zn oxides read 0.45 to 0.75, and no oxide of Hf or Zr could be checked. Other temperatures are nearly unchecked, and the cold values can be much lower still, as Si₃N₄'s was at 100 K.", "at_300_k_w_per_m_k": 0.711, "along_x_y_and_z_at_300_k_w_per_m_k": [0.721, 0.712, 0.7], "by_temperature_w_per_m_k": {"100 K": 0.374, "150 K": 0.496, "200 K": 0.59, "250 K": 0.66, "300 K": 0.711, "400 K": 0.775, "500 K": 0.81, "600 K": 0.832}}, "dielectric_response": {"method": "Perturbation theory in r²SCAN+rVV10 by our DFT code, on a shifted 2×2×2 mesh, with the ions' part from the harmonic modes at Γ. One soft mode can dominate that part in a cell.", "known_error": "These weren't themselves checked against measurements. In 356 oxide cells both constants were a median 2% above those of a method in VASP, whose static constant erred by about 25% against measured oxides. That one was 1.6 to 1.8 times too high for five of nine films with much La or Zr, and only 0.4 to 0.6 of the four highest measured constants, those of Nb₂O₅, SrTa₂O₆, LaLuO₃ and a bismuth borate.", "electronic_dielectric_constant": 5.46, "static_dielectric_constant": 24.8, "mean_born_charges_e": {"Ba": 2.88, "Hf": 4.76, "N": -3.3, "O": -2.64}}, "run_times": ["r²SCAN+rVV10 relaxation, perturbation theory with a field and Allen–Feldman sums in our DFT code (102 atoms): 990 s on 16 vCPUs (AMD EPYC)."]}